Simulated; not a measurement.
{"formula": "BaCuHgF6", "space_group": "C2", "property": "effective masses", "method": {"name": "r²SCAN without spin–orbit coupling or phonons, as the bare bands' conductivity masses, averaged over each edge's carriers at 300 K", "program": "The DFT code and BoltzTraP2 26.3.1"}, "notes": ["A carrier's mass is the harmonic mean over directions.", "The distance to the next band is the least at one k-point, among the states within 0.1 eV of the edge.", "A density-of-states mass is that of one band with both spins which would hold as many carriers.", "The moments are held in their order, which a real crystal may have lost at 300 K. Another order, even of nearly the same energy, can halve or double a heavy mass.", "Values are capped at 50 mₑ. A heavier mass is only rough, and the interpolation's noise can make it far too light.", "Coordinates of k are in the reciprocal axes of the conventional cell.", "The remaining notes are on the crystal's structure and ground state.", "r²SCAN can choose the wrong magnetic order, or give one to a crystal that really has none."], "caution": "Some of these results are doubtful; see the notes after them.", "structure": {"cell": {"a": 5.995, "b": 8.593, "c": 5.947, "beta": 98.36}, "sites": [["Ba", "2a", 0, 0, 0], ["Cu", "2b", 0, 0.2891, 0.5], ["Hg", "2b", 0, 0.6771, 0.5], ["F", "4c", 0.17, 0.4429, 0.6707], ["F", "4c", 0.1704, 0.1365, 0.6768], ["F", "4c", 0.2174, 0.7617, 0.7982]], "relaxed_in": "r²SCAN", "starting_structure": "a calculated one from the Alexandria database"}, "values": {"electron_mass_mₑ": 16, "electron_masses_by_direction_mₑ": {"at 4° from [101]": 6.1, "along b": "over 50", "at 3° from [10−1]": "over 50"}, "electron_density_of_states_mass_mₑ": 14, "effective_density_of_conduction_states_at_300_K_per_cm3": 1.3e+21, "conduction_bottom_at": "near k = (0, 0.44, 0.5)", "distance_to_the_next_conduction_band_of_its_spin_eV": 0.37, "distance_to_the_conduction_bottom_of_the_other_spin_eV": 0.37, "hole_mass_mₑ": "over 50", "hole_masses_by_direction_mₑ": {"at 5° from [10−1]": "over 50", "at 6° from [101]": "over 50", "along b": "over 50"}, "hole_density_of_states_mass_mₑ": 24, "effective_density_of_valence_states_at_300_K_per_cm3": 2.9e+21, "valence_top_at": "zone-boundary point k = (0, 0, 0.5)", "distance_to_the_next_valence_band_of_its_spin_eV": 0.4, "distance_to_the_valence_top_of_the_other_spin_eV": 0.11}, "ground_state": {"method": "r²SCAN", "program": "dft", "energy_above_hull_meV_per_atom": 59, "magnetic_order": "ferromagnetic", "kind_of_order_is_decided_in_this_method": false}, "notes_on_the_results": {"notes": ["Electrons, whose edge lies at a point near k = (0, 0.44, 0.5): 6.13 mₑ at 4° from [101], 88 along b and 110 at 3° from [10−1], with a harmonic mean of 16.3. Their density-of-states mass, that of one band with both spins which would hold as many carriers as all their valleys do, is 14.1 mₑ. At the edge's own wavevector, the next band of its spin lies 1.26 eV higher. Among the states within 0.1 eV of the edge, that vertical distance falls to about 0.37 eV. The other spin's edge lies about 0.37 eV higher.", "The valence band comes within 0.02 eV of its top at a point near k = (0, 0.44, 0.5) too.", "Holes, whose edge lies at the zone-boundary point k = (0, 0, 0.5): 74 mₑ at 5° from [10−1], 180 at 6° from [101] and 290 along b, with a harmonic mean of 130. Their band comes within 0.02 eV of that edge at a point near k = (0, 0.44, 0.5), where the gap counts as direct. Their density-of-states mass, that of one band with both spins which would hold as many carriers as all their valleys do, is 23.7 mₑ. At the edge's own wavevector, the next band of its spin lies 0.48 eV lower. Among the states within 0.1 eV of the edge, that vertical distance falls to about 0.40 eV. The other spin's edge lies about 0.11 eV lower.", "HSE06 puts the conduction bottom at Γ, so the electrons' masses may differ from these.", "HSE06 puts the valence top at zone-boundary point k = (0, 1, 0), so the holes' masses may differ from these.", "The gap of these bands, 2.39 eV, is well under HSE06's, 4.77, but HSE06 can overstate the gaps of such compounds, so either may be the nearer.", "The remaining notes are on the crystal's structure and ground state.", "The magnetic order is undecided, since the lowest states are too close to rank with confidence.", "The gap depends on the order: in r²SCAN and on the same k-points, another state, with opposed spins and no net moment, has a gap that is 0.05 eV wider.", "Without a U, the gap in r²SCAN of a compound with moments on an open d shell can be several times too narrow."], "on_the_method": {"known_error": "We have no test on magnets or on bands as narrow as its electrons' and holes', whose masses depend strongly on the functional, and whose real carriers often hop as small polarons."}}, "run_times": {"this_property": ["r²SCAN single point with band energies, 5 runs (9 atoms, 294 k-points, spin-polarised): from 30 s (bands at 102 k-points) to 66 s (bands at 320 k-points) on 16 vCPUs (Intel Xeon), summing to 3.5 min.", "BoltzTraP2, band interpolation and Boltzmann transport (9 atoms, 7 bands, 368 irreducible k-points): 5 s on 4 vCPUs (AMD EPYC).", "Together these used 57 vCPU-minutes."]}}